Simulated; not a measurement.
{"material": "amorphous SiO₂/largely crystalline HfO₂ with an oxide layer of 75% Nb and 25% Mo", "family": "dipole layers between amorphous silica and largely crystalline hafnia", "design": {"dopant": "Mo", "codopant": "Nb", "share": 75}, "added_cations_1e14_per_cm2": {"Mo": 1.81, "Nb": 5.44}, "method": "Learned potentials made this structure. NEP89 quenched the two films, and PET-MAD relaxed them, and then, with every mass set to 25 u, melted the middle of the stack at 5000 K, held it at 3200 K for 4.5 ps, cooled it to 1400 K in 9 ps and then to 100 K, and relaxed it. r²SCAN at 500 eV (PAW, Γ point, dipole correction) then relaxed it for up to 12 steps, towards 0.12 eV/Å. Atoms tagged 0 stayed where the potentials put them, and those tagged 2 moved as one body. The undoped stacks' and crystalline oxides' values were calculated beforehand in the DFT code, with the same PAW files. A threshold shift is the vacuum step of a blank, which is the same stack with a layer of HfO₂, less this stack's.", "check_against_measurements": "This method missed its check: for six elements, differences between mean shifts were 0.32 V off, where 0.25 was allowed and predicting no change gives 0.44. That supports a large change's direction, and not its size. The other quantities are unchecked. No measured shift was compared for Mo. No measured shift was compared for Nb.", "limits": "There is no silicon channel, gate metal or fixed charge, and the layer was put at the interface by hand. The potentials have no explicit long-range electrostatics. PET-MAD's energies favour large dipoles more than r²SCAN's do, so it probably exaggerates differences between layers. The slab's free faces can set its gap. The melt's height is fixed by an assumed volume for each oxide, which the added thickness mostly repeats.", "note": "This is one small glass. Its step scatters from glass to glass by 0.6 to 1.2 V, depending on the layer, so only the mean of many is a prediction. A state's shares are as the DFT code divides it among the atoms, and another division would give other shares.", "zero_of_the_shifts": "The blank only adds HfO₂ to HfO₂, which should shift nothing, yet its vacuum step lies 0.26 ± 0.05 V from that of the stack with no layer, for an unknown cause. So the zero of these shifts is unsure by about that much, and those from the blank were mostly more negative than the measured ones. This layer's mean shift is negative from the blank and positive from the stack with no layer, so the calculation doesn't show which way it moves a threshold.", "threshold_shift_of_all_cells_V": {"mean": -0.178, "standard_error": 0.065, "cells": 124, "mean_from_the_stack_with_no_layer": 0.084}, "r2SCAN": {"vacuum_step_hafnia_less_silica_eV": -0.885, "slab_gap_eV": 1.966, "highest_filled_state_shares": {"O": 0.95, "Si": 0.0, "Hf": 0.04, "Mo": 0.0, "Nb": 0.01}, "lowest_empty_state_shares": {"O": 0.4, "Si": 0.01, "Hf": 0.02, "Mo": 0.55, "Nb": 0.02}, "threshold_shift_V": -0.686, "largest_force_left_eV_per_angstrom": 0.118, "dopants": {"Mo": {"effective_coordination_number": 4.21, "oxygen_bond_angstrom": 1.793, "share_of_its_oxygens_on_Si": 0.33, "share_of_its_oxygens_on_Hf": 0.22}, "Nb": {"effective_coordination_number": 4.44, "oxygen_bond_angstrom": 1.912, "share_of_its_oxygens_on_Si": 0.08, "share_of_its_oxygens_on_Hf": 0.73}}, "Si_O_Si_bridges": 44, "oxygens_on_one_Si": 8, "O_O_bonds": 0}, "structure_from_the_learned_potentials": {"cell_angstrom": [10.5, 10.5, 30.0], "elements": "O Si Si O O Si Si O O Si O O O O O O Si Si O O O O O Si O O O O O Si O O Si Si Si O O O O O Si O Si O O Si O Si O O O O O O Si Si Si O Si O Si O O O O O Si Si Si O O O O O O O Hf O O Hf Hf O Hf O Hf O O Hf O O O Hf O O Hf O Hf O O Hf O O O O Hf O O O Hf Hf O O O Hf O Hf O Hf O O O Hf O Hf O Hf O O O Hf O O Hf O O Hf O Hf O O O Hf O O Mo Nb O O Nb O O O O O O O Nb O O Nb O O O O O O Mo O Nb Nb O O O", "tags": "01110110100100100000110011110000010110001101001101000110001101001101100012212112121121211212222111121122221221122221211121122112121112212211212211111111111111111111111111111", "positions_angstrom": [[3.617, 1.126, 7.4], [1.31, 1.286, 10.672], [6.507, 1.434, 10.997], [7.756, 0.798, 10.143], [2.63, 7.328, 5.573], [6.074, 5.89, 12.347], [4.816, 9.775, 12.117], [6.095, 4.151, 5.81], [6.076, 9.73, 13.157], [1.507, 3.139, 6.196], [9.418, 0.23, 6.027], [2.041, 8.262, 10.033], [2.141, 4.634, 5.957], [0.182, 6.115, 6.019], [6.079, 2.79, 10.18], [10.441, 2.784, 5.864], [6.279, 2.517, 6.0], [1.749, 6.162, 6.349], [7.219, 9.412, 6.878], [8.988, 1.961, 7.95], [3.505, 9.891, 13.081], [5.886, 1.05, 15.161], [2.459, 2.173, 5.299], [8.832, 9.543, 6.98], [8.933, 3.191, 10.925], [4.581, 8.472, 11.172], [10.048, 8.228, 10.625], [9.744, 4.319, 12.792], [9.32, 8.074, 6.583], [2.61, 7.685, 8.669], [4.846, 8.746, 6.34], [6.202, 2.205, 7.599], [6.778, 5.261, 6.801], [6.715, 0.576, 13.87], [9.443, 6.507, 6.955], [10.431, 1.265, 9.872], [4.458, 5.54, 12.645], [1.699, 2.822, 7.791], [9.465, 6.393, 8.586], [7.808, 2.2, 5.548], [10.052, 2.767, 12.12], [5.976, 6.433, 10.819], [3.26, 8.761, 6.116], [0.579, 5.914, 10.876], [5.09, 1.649, 5.284], [9.194, 1.832, 6.325], [1.314, 10.329, 11.374], [1.028, 8.756, 11.183], [9.324, 9.931, 8.478], [8.602, 5.995, 10.976], [3.969, 6.852, 8.982], [2.619, 8.9, 7.594], [6.53, 4.688, 8.3], [1.256, 8.041, 12.637], [8.452, 4.548, 11.671], [3.077, 2.262, 8.427], [6.088, 8.315, 7.246], [6.265, 6.781, 6.756], [9.848, 6.664, 10.129], [2.658, 1.562, 9.829], [3.602, 1.123, 5.769], [6.978, 4.534, 12.289], [8.343, 5.433, 6.456], [1.749, 6.509, 7.957], [6.836, 1.639, 12.594], [8.761, 7.81, 16.234], [5.746, 3.326, 8.677], [9.053, 0.887, 9.165], [5.125, 7.519, 9.976], [5.972, 8.356, 8.879], [3.092, 10.142, 5.266], [4.138, 3.494, 8.527], [4.182, 6.036, 20.785], [0.259, 7.877, 22.71], [0.307, 9.628, 24.665], [9.973, 10.493, 16.398], [1.673, 9.626, 23.19], [0.938, 0.822, 19.196], [6.695, 2.563, 21.022], [6.922, 2.62, 23.209], [10.49, 7.951, 20.514], [5.511, 0.874, 22.72], [7.767, 2.836, 19.12], [9.232, 6.76, 13.803], [9.514, 4.371, 24.301], [1.438, 9.77, 21.105], [8.366, 9.624, 24.73], [0.051, 4.416, 20.529], [9.436, 9.756, 20.601], [8.033, 4.37, 22.922], [3.945, 0.63, 18.72], [6.922, 6.121, 23.208], [3.109, 9.624, 24.725], [8.368, 6.124, 24.73], [1.673, 2.626, 23.188], [6.639, 9.543, 21.032], [2.665, 6.201, 19.403], [3.586, 4.229, 19.112], [3.511, 6.105, 17.358], [6.925, 9.622, 23.204], [6.726, 6.329, 21.135], [4.15, 9.86, 20.901], [5.552, 2.62, 24.681], [5.506, 4.369, 22.722], [1.672, 6.126, 23.19], [2.788, 7.877, 22.906], [9.425, 6.166, 20.889], [8.037, 7.872, 22.917], [9.512, 7.873, 24.3], [5.055, 4.133, 20.632], [5.25, 9.191, 16.897], [5.508, 7.865, 22.722], [8.367, 2.62, 24.734], [9.514, 0.873, 24.299], [5.553, 6.118, 24.681], [0.325, 6.249, 12.85], [0.257, 4.375, 22.709], [5.648, 0.752, 20.482], [8.176, 0.178, 14.494], [9.207, 7.663, 18.842], [0.309, 2.626, 24.666], [10.132, 3.984, 17.074], [4.174, 2.255, 20.78], [4.255, 4.374, 24.303], [5.552, 9.622, 24.671], [7.882, 6.207, 19.524], [1.426, 6.174, 21.05], [2.79, 0.874, 22.904], [9.046, 4.616, 18.918], [4.255, 7.873, 24.303], [1.19, 7.731, 18.844], [4.48, 2.727, 16.939], [2.75, 0.783, 20.293], [2.786, 4.378, 22.906], [0.308, 6.124, 24.667], [5.037, 0.765, 17.0], [0.261, 0.88, 22.708], [4.257, 0.873, 24.301], [6.493, 4.466, 19.201], [1.083, 4.726, 18.902], [8.039, 0.872, 22.914], [5.223, 7.991, 20.675], [3.11, 2.625, 24.717], [3.11, 6.127, 24.722], [9.852, 0.891, 14.941], [3.318, 4.078, 17.218], [5.186, 0.46, 11.044], [0.975, 0.176, 14.265], [0.029, 7.76, 17.177], [0.266, 6.057, 16.769], [4.082, 4.711, 15.306], [6.218, 6.543, 16.338], [1.282, 8.482, 15.911], [1.1, 2.585, 11.656], [1.667, 3.538, 16.68], [1.409, 2.463, 21.097], [2.425, 9.579, 14.681], [1.837, 5.457, 13.917], [6.486, 1.273, 18.612], [7.912, 6.508, 15.211], [8.986, 2.489, 17.644], [6.544, 6.666, 13.664], [9.348, 2.519, 20.46], [10.081, 2.574, 15.394], [3.612, 7.542, 14.747], [9.632, 1.551, 12.994], [3.542, 5.896, 14.176], [3.283, 0.08, 15.86], [10.368, 0.85, 20.663], [5.065, 7.497, 17.483], [3.874, 7.882, 19.087], [8.572, 4.958, 15.917], [6.345, 7.505, 18.908]]}, "structure_after_r2SCAN": {"cell_angstrom": [10.5, 10.5, 30.0], "elements": "O Si Si O O Si Si O O Si O O O O O O Si Si O O O O O Si O O O O O Si O O Si Si Si O O O O O Si O Si O O Si O Si O O O O O O Si Si Si O Si O Si O O O O O Si Si Si O O O O O O O Hf O O Hf Hf O Hf O Hf O O Hf O O O Hf O O Hf O Hf O O Hf O O O O Hf O O O Hf Hf O O O Hf O Hf O Hf O O O Hf O Hf O Hf O O O Hf O O Hf O O Hf O Hf O O O Hf O O Mo Nb O O Nb O O O O O O O Nb O O Nb O O O O O O Mo O Nb Nb O O O", "tags": "01110110100100100000110011110000010110001101001101000110001101001101100012212112121121211212222111121122221221122221211121122112121112212211212211111111111111111111111111111", "positions_angstrom": [[3.617, 1.126, 7.4], [1.332, 1.287, 10.664], [6.534, 1.421, 10.931], [7.798, 0.8, 10.114], [2.63, 7.328, 5.573], [6.04, 5.818, 12.21], [4.864, 9.764, 12.039], [6.095, 4.151, 5.81], [6.113, 9.73, 13.086], [1.507, 3.139, 6.196], [9.418, 0.23, 6.027], [2.054, 8.259, 10.034], [2.141, 4.634, 5.957], [0.182, 6.115, 6.019], [6.096, 2.796, 10.166], [10.441, 2.784, 5.864], [6.279, 2.517, 6.0], [1.749, 6.162, 6.349], [7.219, 9.412, 6.878], [8.988, 1.961, 7.95], [3.532, 9.972, 12.928], [5.924, 1.168, 14.992], [2.459, 2.173, 5.299], [8.832, 9.543, 6.98], [8.977, 3.192, 10.917], [4.642, 8.4, 11.183], [10.049, 8.224, 10.6], [9.786, 4.309, 12.792], [9.32, 8.074, 6.583], [2.61, 7.685, 8.669], [4.846, 8.746, 6.34], [6.202, 2.205, 7.599], [6.778, 5.261, 6.801], [6.757, 0.581, 13.766], [9.443, 6.507, 6.955], [10.472, 1.288, 9.833], [4.41, 5.486, 12.388], [1.699, 2.822, 7.791], [9.465, 6.393, 8.586], [7.808, 2.2, 5.548], [10.078, 2.765, 12.115], [6.041, 6.368, 10.69], [3.26, 8.761, 6.116], [0.592, 5.927, 10.888], [5.09, 1.649, 5.284], [9.194, 1.832, 6.325], [1.291, 10.327, 11.34], [1.02, 8.758, 11.16], [9.324, 9.931, 8.478], [8.608, 5.961, 10.93], [3.969, 6.852, 8.982], [2.619, 8.9, 7.594], [6.53, 4.688, 8.3], [1.256, 8.064, 12.617], [8.493, 4.543, 11.668], [3.077, 2.262, 8.427], [6.088, 8.315, 7.246], [6.265, 6.781, 6.756], [9.852, 6.657, 10.125], [2.684, 1.563, 9.831], [3.602, 1.123, 5.769], [7.009, 4.51, 12.27], [8.343, 5.433, 6.456], [1.749, 6.509, 7.957], [6.879, 1.634, 12.505], [8.609, 7.911, 15.945], [5.746, 3.326, 8.677], [9.089, 0.889, 9.152], [5.146, 7.486, 9.948], [5.972, 8.356, 8.879], [3.092, 10.142, 5.266], [4.138, 3.494, 8.527], [3.958, 6.22, 20.426], [0.08, 8.036, 22.357], [0.129, 9.788, 24.312], [10.03, 10.248, 16.246], [1.495, 9.786, 22.837], [0.856, 0.999, 18.832], [6.548, 2.74, 20.669], [6.744, 2.779, 22.855], [10.304, 8.241, 20.188], [5.332, 1.034, 22.367], [7.625, 3.06, 18.841], [9.153, 6.749, 13.603], [9.336, 4.53, 23.947], [1.259, 9.922, 20.751], [8.188, 9.784, 24.377], [-0.236, 4.738, 20.236], [9.28, 10.036, 20.249], [7.855, 4.529, 22.569], [3.986, 0.701, 18.519], [6.744, 6.28, 22.855], [2.93, 9.784, 24.371], [8.19, 6.283, 24.377], [1.495, 2.785, 22.834], [6.464, 9.702, 20.679], [2.468, 6.365, 19.038], [3.393, 4.406, 18.767], [3.372, 6.251, 16.982], [6.747, 9.781, 22.851], [6.516, 6.442, 20.776], [3.968, 9.984, 20.651], [5.374, 2.779, 24.328], [5.328, 4.529, 22.369], [1.494, 6.286, 22.837], [2.61, 8.036, 22.553], [9.189, 6.449, 20.559], [7.858, 8.031, 22.564], [9.334, 8.032, 23.947], [4.88, 4.33, 20.285], [5.172, 9.296, 16.5], [5.33, 8.025, 22.368], [8.188, 2.779, 24.38], [9.336, 1.033, 23.946], [5.374, 6.278, 24.328], [0.356, 6.266, 12.856], [0.078, 4.535, 22.356], [5.51, 0.921, 20.142], [8.186, 0.134, 14.415], [9.053, 7.926, 18.516], [0.131, 2.785, 24.313], [10.11, 4.15, 16.907], [4.028, 2.441, 20.436], [4.077, 4.533, 23.949], [5.373, 9.782, 24.318], [7.666, 6.469, 19.159], [1.225, 6.322, 20.686], [2.612, 1.034, 22.551], [8.812, 4.87, 18.602], [4.077, 8.032, 23.949], [1.031, 7.941, 18.554], [4.35, 2.768, 16.667], [2.617, 0.92, 19.994], [2.608, 4.538, 22.553], [0.13, 6.283, 24.314], [5.022, 0.876, 16.769], [0.083, 1.039, 22.355], [4.078, 1.032, 23.948], [6.278, 4.647, 18.832], [0.838, 4.832, 18.591], [7.861, 1.032, 22.56], [4.995, 8.186, 20.349], [2.931, 2.785, 24.364], [2.931, 6.286, 24.368], [9.868, 0.817, 14.852], [3.297, 4.224, 16.872], [5.25, 0.407, 10.93], [0.958, 0.18, 14.097], [-0.101, 8.021, 16.889], [0.114, 6.29, 16.532], [4.325, 4.82, 15.095], [6.205, 6.589, 16.25], [1.366, 8.509, 15.672], [1.126, 2.565, 11.67], [1.632, 3.812, 16.316], [1.303, 2.504, 20.771], [2.454, 9.636, 14.53], [1.963, 5.556, 13.867], [6.448, 1.446, 18.288], [7.827, 6.528, 15.032], [9.061, 2.628, 17.58], [6.357, 6.635, 13.555], [9.204, 2.804, 20.238], [10.106, 2.452, 15.384], [3.741, 7.665, 14.513], [9.608, 1.545, 12.964], [3.683, 5.989, 13.994], [3.227, 0.224, 15.687], [10.245, 1.126, 20.279], [4.922, 7.644, 17.152], [3.691, 8.04, 18.698], [8.533, 4.985, 15.71], [6.157, 7.784, 18.625]]}, "run_times": ["melt and quench of 2 cells with the learned potential PET-MAD, 64 runs (173 atoms): 2,499 to 8,274 s each on 4 vCPUs (AMD EPYC, Intel Xeon).", "r²SCAN relaxation, 127 runs (173 atoms): 129 to 1,338 s each on 16 vCPUs (AMD EPYC, Intel Xeon).", "HSE06 single point, 4 runs (173 atoms): 445 to 1,099 s each on 16 vCPUs (AMD EPYC, Intel Xeon)."]}